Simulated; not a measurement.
{"series": "Crystals of M2(CH2SiMe3)4(dmae)2 (CH2SiMe3 is C[Si](C)(C)[CH2-]; dmae is CN(C)CC[O-])", "what_changes": "the metal M, or the crystal's form", "about": "These values are gathered from the members' own records, and the series may have further members that aren't given here. A pair of members is compared in the methods that have both. The methods disagree on it if two put it in opposite orders, each by more than any stated margin, and it's otherwise too close to tell if one is within that margin. Signs are counted likewise. A percentage is null where the mean size is within the margin. Agreement between methods doesn't show that they're right.", "quantities": [{"quantity": "the static energy of sublimation, in kJ/mol", "methods_and_checks": ["Plane-wave PAW DFT in VASP 6.6.1, at 520 eV, without spin–orbit coupling. rev-vdW-DF2 relaxed the crystal, with its cell and in its starting symmetry unless a mode at Γ proved clearly unstable, and the free molecule. r²SCAN-D4, r²SCAN+rVV10 and, in all but the dearest crystals, PBE0-D4 are single points on those structures. The compound is taken to stay this crystal and to evaporate whole: melting, other crystal forms, the loss of a ligand and decomposition weren't calculated, so a value doesn't show that it can be sublimed. In a check against measurements, rev-vdW-DF2 met our marks for enthalpies and temperatures, but missed our mark for changes between like compounds. They're mostly halides, carbonyls, cyclopentadienyls and β-diketonates, with no amide or alkoxide. Some vibrations, single points and gases' shapes were redone after its first scores. On 69 measured crystals the enthalpy's mean error was 13% in rev-vdW-DF2, 13% in r²SCAN-D4, 19% in r²SCAN+rVV10 and 11% in PBE0-D4, with biases of +8%, +3%, +17% and +3%. Part of that is the measurements', as two of one compound differ by 13% on average, in the 39 that have several. In rev-vdW-DF2 the change between 92 like pairs was off by 14 kJ/mol (81% of its mean size), with the right sign in 40 of the 53 changes of 10 kJ/mol or more. On 29, the kelvins at which a measured pressure is reached were off by 8%, 12%, 8% and 12%, in that order of methods, and the pressures by a mean 1.0, 1.6, 1.0 and 1.7 powers of ten. For the 16 metal-organics, hypothetical packings included, log10 of the calculated pressure over the measured one averaged +1.2, +1.9, +0.1 and +2.4, and 9 M(acac)3's entropies of sublimation were 12 to 20% too high, which r²SCAN+rVV10's high enthalpies offset. Hypothetical packings were off by 24% in 25 enthalpies and 15% in 6 temperatures, in rev-vdW-DF2. The worst temperature, ZrBr4's, was off by -44%."], "members": [{"member": "Al2(CH2SiMe3)4(dmae)2 in C2/c, hypothetical, packed as its analogue in COD 4064162", "rev-vdW-DF2": 180.3, "r²SCAN-D4": 158.1, "r²SCAN+rVV10": 181.4, "PBE0-D4": 150.3}, {"member": "Ga2(CH2SiMe3)4(dmae)2 in C2/c, hypothetical, packed as its analogue in COD 4064162", "rev-vdW-DF2": 170.5, "r²SCAN-D4": 151.9, "r²SCAN+rVV10": 172.8, "PBE0-D4": 145.8}, {"member": "In2(CH2SiMe3)4(dmae)2 in C2/c, COD 4064162", "rev-vdW-DF2": 167.6, "r²SCAN-D4": 146.7, "r²SCAN+rVV10": 167.2, "PBE0-D4": 144.3}], "agreement": {"margin": 2.0, "all methods": {"on_each_member's_sign": {"agree": 3, "disagree": 0}, "on_each_pair's_order": {"agree": 2, "disagree": 0, "too_close_to_tell": 1}}, "r²SCAN-D4 against rev-vdW-DF2": {"on_each_member's_sign": {"agree": 3, "disagree": 0}, "on_each_pair's_order": {"agree": 3, "disagree": 0}, "mean_difference": -20.6, "mean_absolute_difference_as_percent_of_the_mean_size": 11.9, "mean_absolute_difference_in_changes_between_members_as_percent_of_their_mean_size": 28.3}, "r²SCAN+rVV10 against rev-vdW-DF2": {"on_each_member's_sign": {"agree": 3, "disagree": 0}, "on_each_pair's_order": {"agree": 3, "disagree": 0}, "mean_difference": 1.0, "mean_absolute_difference_as_percent_of_the_mean_size": 0.7, "mean_absolute_difference_in_changes_between_members_as_percent_of_their_mean_size": 21.3}, "PBE0-D4 against rev-vdW-DF2": {"on_each_member's_sign": {"agree": 3, "disagree": 0}, "on_each_pair's_order": {"agree": 2, "disagree": 0, "too_close_to_tell": 1}, "mean_difference": -26.0, "mean_absolute_difference_as_percent_of_the_mean_size": 15.0, "mean_absolute_difference_in_changes_between_members_as_percent_of_their_mean_size": 52.8}}}]}